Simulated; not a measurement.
{"material": "AlN with Sc on 50% of the cation sites, as a (0001) film at -3% biaxial strain", "wanted": "its permittivity, stiffness and piezoelectric constants", "series": ["AlN with n Sc on cation sites, in a cell of 48 formula units, as a film at -3% strain: the number n changes", "AlN with 24 Sc on cation sites, in a cell of 48 formula units, as a film: the strain changes"], "method": "Plane-wave PAW DFT in our DFT code, at 0 K, in a neutral periodic cell of 48 formula units, Al24Sc24N48, with a smooth cutoff centred at 570 eV (510 in HSE06). Structures were searched with the learned potential PET-MAD, and relaxed on the forces of r²SCAN+rVV10. The cations are in one fixed quasi-random arrangement. The film is a bulk cell with no surfaces, whose plane is held at this strain from the same composition's stress-free wurtzite phase (positive is tensile). Its height is free. Values in r²SCAN, PBEsol and LDA are each relaxed again in that functional, on its own lattice. Gaps are between the last filled and the first empty level on four k-points that include Γ, after a search for lower electronic states, and HSE06's are on the r²SCAN+rVV10 structures. Optical permittivities and Born charges are by perturbation theory, on k-points that our DFT code refines. The ions' harmonic response, the stiffness and the Berry phases are by finite differences on the k-point (¼, ¼, ¼).", "definitions": "Permittivities are relative and at fixed strain, stiffnesses are at fixed field, and piezoelectric constants are the proper ones. All are those of one domain, with no part from moving walls, hopping defects or a change of phase. Axis 3 is c, from a cation to the anion that it bonds along c, and the tensors are averaged about it. d33f = e33/C33 and e31f = e31 − e33·C13/C33 are a clamped film's, kt² = e33²/(e33² + ε₀·ε33·C33), and the sound speed is the longitudinal one at open circuit. Stiffnesses are the slopes of the stress in the strained state, and C13 is that of σ3. The effective polar frequency is that at which one vibration with all the Born charges' strength would give the ions' part of the permittivity. The shifts are means along axis 3, for a field or a strain along it, and linearity is tested only there. Coordinations are Hoppe's effective ones.", "known_errors": ["Mean errors of r²SCAN+rVV10 against measurements at room temperature, with marks that were set beforehand: undoped wurtzites' stiffness, 5% on 15 values (mark 10%); undoped wurtzites' piezoelectric constants, 17% on 6 values (mark 20%); undoped wurtzites' static permittivity, 8% on 5 values (mark 15%); AlScN's stiffness, 5% on 14 values (mark 10%) and 8% on 6 changes with doping (mark 50%); AlScN's piezoelectric constants e, 10% on 11 values (mark 20%) and 22% on 2 changes with doping (mark 50%); AlScN's piezoelectric constants d, 13% on 7 values (mark 30%); d33 in wurtzite alloys other than AlScN, 57% on 4 values (mark 30%), which misses; their gain in d33, 37% on 6 changes with doping (mark 50%); AlN alloys' coupling, 36% on 7 values (mark 30%) and 65% on 2 changes with doping (mark 50%), which misses; AlN alloys' sound speed, 6% on 5 values (mark 7%) and 20% on 3 changes with doping (mark 50%); AlN alloys' static permittivity, 19% on 8 values (mark 20%); wurtzites' optical permittivity, 12% on 11 values (mark 10%) and 37% on 5 changes with doping (mark 50%), which misses.", "For AlN and its alloys alone, the sizes were off by these amounts: static permittivity −35 to +15% (9 values); constants e −13 to +24% (14 values); constants d −22 to +28% (9 values); coupling −4 to +94% (7 values); stiffness −16 to +14% (19 values); optical permittivity −6 to −3% (3 values).", "Most alloys' measured values are films' or resonators', and laboratories differ by up to about half, so that error may not all be the method's. Strained films, GaN's piezoelectric constants and hosts other than AlN, GaN and ZnO weren't checked against measurements.", "Against denser k-meshes, in three alloys, the semilocal permittivities, stiffnesses and e33 moved by 0.2% at most, and the shears' e by under 2%.", "In 8 polar cells VASP, along our DFT code's patterns of shifts, differed on average by 12.6% in the ions' part of ε33, 1.2% in e33 and 0.3% in C33.", "In 12 nitride alloys, the standard deviation between two or three quasi-random arrangements was 0 to 8% in e33, 1 to 12% in d33f and 0 to 5% in ε33."], "phases": {"wurtzite": {"static_permittivity_33": {"r²SCAN+rVV10": 13.45, "r²SCAN": 13.19}, "static_permittivity_11": {"r²SCAN+rVV10": 9.91, "r²SCAN": 9.94}, "optical_permittivity_33": {"r²SCAN+rVV10": 5.53, "r²SCAN": 5.49}, "optical_permittivity_11": {"r²SCAN+rVV10": 5.27, "r²SCAN": 5.25}, "e33_C_per_m2": {"r²SCAN+rVV10": 2.39, "r²SCAN": 2.16}, "e31_C_per_m2": {"r²SCAN+rVV10": -0.79, "r²SCAN": -0.76}, "e15_C_per_m2": {"r²SCAN+rVV10": -0.31, "r²SCAN": -0.32}, "d33f_pm_per_V": {"r²SCAN+rVV10": 12.59, "r²SCAN": 10.66}, "e31f_C_per_m2": {"r²SCAN+rVV10": -2.58, "r²SCAN": -2.24}, "thickness_coupling_kt2_percent": {"r²SCAN+rVV10": 20.2, "r²SCAN": 16.4}, "C33_GPa": {"r²SCAN+rVV10": 190, "r²SCAN": 202}, "C11_GPa": {"r²SCAN+rVV10": 297, "r²SCAN": 298}, "C12_GPa": {"r²SCAN+rVV10": 166, "r²SCAN": 163}, "C13_GPa": {"r²SCAN+rVV10": 142, "r²SCAN": 139}, "C44_GPa": {"r²SCAN+rVV10": 87, "r²SCAN": 84}, "sound_speed_along_c_km_per_s": {"r²SCAN+rVV10": 8.26, "r²SCAN": 8.35}, "gap_eV": {"r²SCAN+rVV10": 3.61, "r²SCAN": 3.64, "HSE06": 4.52}, "lattice_constants_A": {"r²SCAN+rVV10": [3.283, 5.102], "r²SCAN": [3.275, 5.144]}, "no_value": {"PBEsol": "Its stress-free polar phase wasn't found, so the film has no plane.", "LDA": "Its stress-free polar phase wasn't found, so the film has no plane."}, "what_explains_them_in_r²SCAN+rVV10": {"c_over_a": 1.554, "mean_u": 0.3929, "least_and_most_buckling_of_a_column_A": [0.41, 0.67], "volume_per_cation_site_A3": 23.81, "density_g_per_cm3": 3.485, "by_element": {"Al": {"coordination": 4.0, "bond_A": 1.9, "bader_charge_e": 2.49, "born_charge_11_33_e": [2.68, 2.79], "shift_against_N_pm_per_MV_per_cm": 0.26, "shift_against_N_pm_per_percent_of_strain": 0.83}, "Sc": {"coordination": 4.0, "bond_A": 2.068, "bader_charge_e": 1.87, "born_charge_11_33_e": [3.05, 3.2], "shift_against_N_pm_per_MV_per_cm": 0.41, "shift_against_N_pm_per_percent_of_strain": 2.14}, "N": {"coordination": 3.8, "bond_A": 1.965, "bader_charge_e": -2.18, "born_charge_11_33_e": [-2.86, -2.99]}}, "mean_stress_in_the_plane_GPa": -5.5, "effective_polar_frequency_11_33_per_cm": [607, 485], "ions'_part_of_the_permittivity_33": {"linear": 7.92, "between fields of ±1 MV/cm": 7.9}, "with_the_ions_clamped": {"e33_C_per_m2": -0.65, "C33_GPa": 344}, "ions'_part_of_e33_C_per_m2": {"linear": 3.04, "between strains of ±0.5%": 3.04}}}}, "changes": {"from": "AlN with Sc on 50% of the cation sites, as a (0001) film at 0% biaxial strain", "the wurtzite phase's static permittivity along c": {"r²SCAN+rVV10": -4.72, "r²SCAN": -3.83, "methods_agree_on_the_sign": "yes"}, "the wurtzite phase's e33, in C/m²": {"r²SCAN+rVV10": -1.55, "r²SCAN": -1.44, "methods_agree_on_the_sign": "yes"}, "the wurtzite phase's d33 with its plane clamped, in pm/V": {"r²SCAN+rVV10": -19.34, "r²SCAN": -17.08, "methods_agree_on_the_sign": "yes"}, "the wurtzite phase's thickness coupling kt², in %": {"r²SCAN+rVV10": -23.7, "r²SCAN": -23.4, "methods_agree_on_the_sign": "yes"}, "the wurtzite phase's C33, in GPa": {"r²SCAN+rVV10": 66, "r²SCAN": 72, "methods_agree_on_the_sign": "yes"}}, "r²SCAN+rVV10_structure_of_the_wurtzite_phase": {"cell_A": [[9.849, 0.0, 0.0], [0.0, 11.373, 0.0], [0.0, 0.0, 10.204]], "fractional_positions": {"Al": "0.9946 0.0069 0.0018; 0.1640 0.2432 0.9972; 0.9954 0.0094 0.5042; 0.1525 0.2532 0.5063; 0.9945 0.1735 0.7535; 0.1568 0.4105 0.7524; 0.9927 0.6636 0.2608; 0.9902 0.4933 0.5110; 0.9935 0.6592 0.7455; 0.3366 0.1768 0.2617; 0.5049 0.4126 0.2599; 0.5114 0.2515 0.5038; 0.5112 0.9213 0.2579; 0.5068 0.9215 0.7494; 0.8337 0.2507 0.9929; 0.6726 0.0045 0.5060; 0.8337 0.2500 0.5119; 0.6728 0.1674 0.7488; 0.8304 0.4137 0.7497; 0.6672 0.4939 0.9987; 0.8329 0.9130 0.2628; 0.6774 0.4975 0.5065; 0.8330 0.7409 0.5032; 0.6781 0.6607 0.7551", "Sc": "0.9966 0.1660 0.2462; 0.1586 0.4119 0.2459; 0.9922 0.4951 0.9861; 0.1588 0.7497 0.0045; 0.1602 0.9233 0.2437; 0.1523 0.7521 0.4935; 0.1638 0.9224 0.7527; 0.3390 0.0087 0.0097; 0.5025 0.2527 0.9973; 0.3383 0.0062 0.4834; 0.3314 0.1694 0.7340; 0.5065 0.4180 0.7399; 0.3333 0.4926 0.0022; 0.5040 0.7510 0.9844; 0.3369 0.6689 0.2565; 0.3288 0.4874 0.4918; 0.5148 0.7533 0.5091; 0.3277 0.6646 0.7402; 0.6785 0.0011 0.9960; 0.6673 0.1641 0.2533; 0.8277 0.4182 0.2525; 0.8401 0.7523 0.9991; 0.6673 0.6665 0.2450; 0.8368 0.9156 0.7319", "N": "0.9786 0.9963 0.1877; 0.1779 0.2376 0.1841; 0.9928 0.1694 0.4511; 0.1418 0.4098 0.4477; 0.0016 0.0196 0.6877; 0.1473 0.2556 0.6908; 0.9978 0.1683 0.9446; 0.1632 0.4000 0.9412; 0.9931 0.5122 0.1886; 0.1533 0.7438 0.2151; 0.9835 0.6513 0.4467; 0.1504 0.9297 0.4462; 0.9959 0.4949 0.7023; 0.1470 0.7482 0.6977; 0.9994 0.6644 0.9279; 0.1589 0.9286 0.9654; 0.3517 0.0125 0.2232; 0.4926 0.2552 0.2044; 0.3313 0.1917 0.4540; 0.5216 0.4114 0.4501; 0.3451 0.9910 0.6894; 0.5163 0.2448 0.6894; 0.3244 0.1740 0.9362; 0.5094 0.4222 0.9397; 0.3430 0.4915 0.2163; 0.4994 0.7666 0.1941; 0.3364 0.6682 0.4642; 0.5216 0.9238 0.4423; 0.3165 0.4876 0.6964; 0.5192 0.7535 0.7159; 0.3281 0.6640 0.9469; 0.5037 0.9246 0.9331; 0.6741 0.9884 0.2018; 0.8310 0.2528 0.1779; 0.6737 0.1666 0.4568; 0.8327 0.4101 0.4590; 0.6604 0.0079 0.6926; 0.8327 0.2513 0.6981; 0.6785 0.1716 0.9358; 0.8177 0.4073 0.9362; 0.6522 0.4932 0.1845; 0.8449 0.7557 0.2057; 0.6787 0.6558 0.4473; 0.8357 0.9143 0.4583; 0.6822 0.5057 0.6905; 0.8342 0.7352 0.6896; 0.6762 0.6518 0.9434; 0.8504 0.9217 0.9322"}}, "run_times": ["one phase's search with PET-MAD, and its r²SCAN+rVV10 relaxations in our DFT code (96 atoms): 191 s on 4 vCPUs (AMD EPYC).", "one phase's search with PET-MAD, and its r²SCAN+rVV10 relaxations in our DFT code (96 atoms): 192 s on 8 vCPUs (AMD EPYC).", "one phase's r²SCAN+rVV10 relaxations in our DFT code as a clamped film, with starts and steps from PET-MAD (96 atoms): 220 s on 4 vCPUs (AMD EPYC).", "r²SCAN+rVV10 relaxations and responses to fields and strains, for 1 phase, in our DFT code (96 atoms): 1,222 s on 8 vCPUs (AMD EPYC).", "the phases relaxed again in r²SCAN, in our DFT code, with steps from PET-MAD (96 atoms): 117 s on 4 vCPUs (AMD EPYC).", "r²SCAN relaxations and responses to fields and strains, for 1 phase, in our DFT code (96 atoms): 611 s on 8 vCPUs (AMD EPYC).", "the phases relaxed again in PBEsol, in our DFT code, with steps from PET-MAD (96 atoms): 102 s on 4 vCPUs (AMD EPYC).", "the phases relaxed again in LDA, in our DFT code, with steps from PET-MAD (96 atoms): 91 s on 4 vCPUs (AMD EPYC).", "HSE06 single points in our DFT code, with a search for lower electronic states (96 atoms): 12 s on one H200."]}